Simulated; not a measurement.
{"formula": "Ta2Pd", "space_group": "Fmmm", "property": "electric field gradients and quadrupole couplings", "method": {"name": "r²SCAN", "program": "our DFT code", "known_error": "In our tests on 74 crystals, 83 quadrupole couplings of various elements lay typically 10% from the measured ones, and within 25% four times in five, though small ones can be far off."}, "notes": ["The gradients are for atoms at rest. Vzz is the tensor's principal value of largest size. A coupling is the size of eQVzz/h, for the isotope's tabulated quadrupole moment Q (Stone, IAEA, INDC(NDS)-0833, 2021).", "Spin–orbit coupling is left out, which can move the gradients at and beside Ta. In our tests it moved some heavy elements' by next to nothing, and Bi's in Bi₂Se₃ by over half.", "The gradient at Pd is what is left of large parts that cancel. In our repeats of gradients over 0.3 × 10²¹ V/m² that passed our other checks, our DFT code's and VASP's sizes differed by over a quarter at 3 of 36 sites of Pd and 12 of 55 of Pt."], "caution": "Some of these results are doubtful; see the notes after them.", "values": {"sites": {"Ta": {"Vzz_1e21_V_per_m2": 5.88, "asymmetry": 0.14, "isotope": "181Ta", "quadrupole_coupling_size_MHz": 451, "highest_NQR_line_MHz": 96.4}, "Pd": {"Vzz_1e21_V_per_m2": 2.63, "asymmetry": 0.36, "Vzz_axis": "along a", "isotope": "105Pd", "quadrupole_coupling_size_MHz": 41.9, "highest_NQR_line_MHz": 12.3}}}, "structure": {"cell": {"a": 3.647, "b": 4.288, "c": 12.846}, "sites": [["Ta", "8i", 0, 0, 0.3368], ["Pd", "4a", 0, 0, 0]], "relaxed_in": "r²SCAN", "starting_structure": "a calculated one, made by putting other elements into a structure from the Materials Project or the Crystallography Open Database and relaxing it with the learned potential PET-OMat"}, "ground_state": {"method": "r²SCAN", "program": "our DFT code", "energy_above_hull_meV_per_atom": 36, "magnetic_order": "none"}, "notes_on_the_results": {"notes": ["By Löwdin's projections, Pd's d orbitals hold 9.21 electrons, and dxy + dx²−y² − (dxz + dyz)/2 − dz² is −0.04, with z along the axis of Vzz. These counts move charge from anions to cations, so they compare only between sites with like neighbours, and to about 0.03 electron. A positive imbalance makes Vzz more positive, but uneven p orbitals, which aren't counted, often outweigh it.", "At Ta, a coarser mesh of k-points may change the gradient by up to a quarter, or by 0.04 × 10²¹ V/m² where it is small.", "The remaining notes are on the crystal's structure and ground state.", "The crystal lies 36 meV per atom above another structure of this formula, one from OQMD in space group P4/nmm."]}, "run_times": {"this_property": ["Our DFT code, r²SCAN single point with electric field gradients, 2 runs (3 atoms): 12 s (9,000 k-points) and 21 s (24,696 k-points) on 16 vCPUs (AMD EPYC).", "Our DFT code, r²SCAN single point (3 atoms, 4,608 k-points): 27 s on 4 vCPUs (AMD EPYC).", "Together these used 11 vCPU-minutes."]}}